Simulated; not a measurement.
{"formula": "MgFeAlO4", "space_group": "P4_122", "property": "relaxed structure and formation energy", "method": {"name": "r²SCAN+U (U = 2.5 eV on Fe)", "program": "dft", "known_error": "On oxides and halides with a U in our tests, it missed measured formation enthalpies by 0.03 eV per atom and volumes by 1% on average. Its competing phases and elements may have used any of our builds. Put on one zero, their energies agreed within 0.13 meV per atom in nine of ten, but about one magnetic run in fifty ended in another state."}, "notes": ["A learned potential took the relaxation's first steps, and DFT finished it. No distortion of lower symmetry was looked for, except any that an order of spins or orbitals brings, so the crystal may be unstable against one.", "The hull is built from a list of measured and predicted phases of these elements, in the same method. Most of those were relaxed by a learned potential and then loosely by DFT, which in a few left the potential's cell as it was.", "The energies of the metals with a U, and of O₂, F₂ and Cl₂, each have a shift that is fitted to measured formation enthalpies.", "A label such as O1 counts that element's sites, in the structure's order.", "The formation energy is relative to hcp Mg, Fe's fitted energy, fcc Al and O₂'s fitted energy.", "In our tests on oxides, the gap in r²SCAN with a U missed measured ones by 0.5 eV on average, and was about as often too wide as too narrow.", "r²SCAN+U can choose the wrong magnetic order, or give one to a crystal that really has none."], "structure": {"cell": {"a": 5.823, "c": 8.172}, "sites": [["Mg", "4a", 0, 0.2509, 0], ["Fe", "4c", 0.2522, 0.2522, 0.375], ["Al", "4b", 0.5, 0.2506, 0], ["O", "8d", 0.0231, 0.266, 0.7481], ["O", "8d", 0.2654, 0.4846, 0.9834]], "relaxed_in": "r²SCAN+U (U = 2.5 eV on Fe)", "before_relaxation": {"source": "a calculated one from the Open Quantum Materials Database", "space_group": "P4_122", "cell": {"a": 5.821, "c": 8.167}, "sites": [["Mg", "4a", 0, 0.2509, 0], ["Fe", "4c", 0.2518, 0.2518, 0.375], ["Al", "4b", 0.5, 0.2506, 0], ["O", "8d", 0.0228, 0.2651, 0.7485], ["O", "8d", 0.2647, 0.485, 0.984]]}}, "values": {"formation_energy_eV_per_atom": -2.709, "energy_above_hull_meV_per_atom": 16, "band_gap_eV": 3.19, "gap_is_direct": true, "least_direct_gap_eV": 3.19, "density_g_per_cm3": 4.1, "volume_Å3_per_atom": 9.9, "magnetic_order": "antiferromagnetic", "kind_of_order_is_decided_in_this_method": true, "net_moment_μB_per_formula_unit": 0.0, "dimensions_of_bonding": 3, "is_polar": false, "nearest_neighbours_Å": {"Fe–O": 1.89, "Al–O": 1.9, "Mg–O": 2.04}, "neighbours": {"Mg": "6 O (2 at 2.04, 2 at 2.06 and 2 at 2.07 Å) [MgO₆ octahedron, angles 82 to 99°]", "Fe": "4 O (2 at 1.89 and 2 at 1.92 Å) [FeO₄ tetrahedron]", "Al": "6 O (2 at 1.90, 2 at 1.91 and 2 at 1.93 Å) [AlO₆ octahedron, angles 82 to 94°]", "O1": "1 Fe at 1.89 Å, 1 Al at 1.90 Å and 2 Mg at 2.04 and 2.07 Å", "O2": "2 Al at 1.91 and 1.93 Å, 1 Fe at 1.92 Å and 1 Mg at 2.06 Å"}, "shortest_distances_of_other_pairs_Å": {"Al–Al": 2.9, "Mg–Al": 2.9, "Mg–Mg": 2.91, "Fe–Al": 3.39, "Mg–Fe": 3.4, "Fe–Fe": 3.54}, "lowest_mixture_of_other_formulas": [{"formula": "MgAl2O4", "space_group": "Fd-3m", "share_of_atoms": 0.5, "formation_energy_eV_per_atom": -3.339, "structure_is_from": "the Materials Project"}, {"formula": "MgFe2O4", "space_group": "P4_122", "share_of_atoms": 0.5, "formation_energy_eV_per_atom": -2.111, "structure_is_from": "the Materials Project"}], "energy_above_that_mixture_meV_per_atom": 16}, "measured": ["Measured on MgAlFeO4 (spinel, Fd-3m): saturation moment per atom 0.043 μB."], "notes_on_the_results": {"notes": ["Through its 6 O, Mg shares edges with 2 Mg and 4 Al, and corners with 6 Fe. Through its 4 O, Fe shares corners with 6 Mg and 6 Al. Through its 6 O, Al shares edges with 4 Mg and 2 Al, and corners with 6 Fe.", "Another structure of this formula, one from the Materials Project in space group Imma, lies 15 meV per atom above the crystal.", "Occupations of the d shells' natural orbitals, out of 1 for each spin, with U = 2.5 eV on Fe: Fe, majority 1.00 × 2, 0.99 × 3 and minority 0.21, 0.20, 0.19, 0.11, 0.10.", "The band gap is direct, at Γ. The valence bands are as high at X, to within 0.01 eV."]}, "run_times": {"relaxation_and_ground_state": ["The learned potential PET-OMat, first guess at the structure, which DFT may not use (28 atoms): 11 s on 4 vCPUs (Intel Xeon).", "r²SCAN+U single point, 6 runs (28 atoms): from 14 s (36 k-points, light settings) to 25 s (36 k-points, spin-polarised, light settings) on 4 vCPUs (AMD EPYC), summing to 2.0 min.", "r²SCAN+U single point, 11 runs (spin-polarised): from 6 s (56 atoms, 16 k-points, light settings) to 29 s (28 atoms, 150 k-points) on 16 vCPUs (AMD EPYC), summing to 2.5 min.", "r²SCAN+U relaxation (28 atoms, 36 k-points, spin-polarised, 5 steps): 10 s on 16 vCPUs (AMD EPYC).", "r²SCAN+U single point with band energies, 2 runs (28 atoms, 150 k-points, spin-polarised): 50 s (bands at 44 k-points) and 80 s (bands at 143 k-points) on 16 vCPUs (AMD EPYC).", "Together these used 86 vCPU-minutes."]}}